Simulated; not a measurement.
{"formula": "HfTi3N4", "space_group": "Pm-3m", "property": "surface energy and work function", "of": {"face": "(2 1 0)", "terminations": ["HfN (out of HfTiN2), with Ti2N2 at 0.97 Å beneath it as cut", "TiN (out of HfTiN2), with Ti2N2 at 0.97 Å beneath it as cut"]}, "method": {"name": "r²SCAN on a slab", "program": "dft", "known_error": "In our r²SCAN tests, work functions were 0.2 eV too low on average and up to 0.7 (37 faces of 16 crystals), and five elements' mean surface energies within 21% of measurement; compounds' are untested."}, "notes": ["The surface stress is rough: in our test on one face of a metal, it went from 0.8 to 1.9 N/m with the mesh and the thickness.", "The cut shares one plane's atoms unevenly between the two sides, and a face that ends in a whole plane can have very different values.", "The cut breaks 23.9 Hf–Ti (3.06 Å), 23.9 Ti–Ti (3.06 Å), 21.5 Ti–N (2.16 Å) and 7.2 Hf–N (2.16 Å) bonds per nm², for the two new faces together.", "The slab's two sides differ, so its energy and stress are their means, and any pair of numbers is in the order of the terminations.", "The slab is bare and stoichiometric. A learned potential (PET-OMat) chose its cut and starting positions, from which r²SCAN relaxed it, with its middle held. A reconstruction may have been missed, and no other thickness was tried.", "The values leave out spin–orbit coupling."], "caution": "The crystal's structure or ground state is in some doubt; see the notes after the results.", "structure": {"cell": {"a": 4.325}, "sites": [["Hf", "1a", 0, 0, 0], ["Ti", "3c", 0, 0.5, 0.5], ["N", "1b", 0.5, 0.5, 0.5], ["N", "3d", 0.5, 0, 0]], "relaxed_in": "r²SCAN", "starting_structure": "an ordered model of a disordered alloy, made by putting other elements into a structure from the Materials Project or the Crystallography Open Database and relaxing it with the learned potential PET-OMat", "slab": {"atoms": 48, "thickness_A": 11.6, "surface_cell": {"a": 4.32, "b": 9.67, "gamma": 90.0}}}, "values": {"mean_surface_energy_J_per_m2": 2.29, "work_function_eV": [2.49, 2.86], "mean_tensile_surface_stress_averaged_over_directions_N_per_m": 1.9, "outer_atoms_move_out_from_slab_middle_A": [{"Hf": -0.07, "N": 0.02}, {"Ti": -0.2, "N": -0.02}]}, "ground_state": {"method": "r²SCAN", "program": "dft", "energy_above_hull_meV_per_atom": 37, "magnetic_order": "none"}, "notes_on_the_results": {"notes": ["Another cut of this face gives 2.23 J/m², as the mean of its two sides.", "The remaining notes are on the crystal's structure and ground state.", "Another structure of this formula, one from Alexandria in space group Cmmm, lies 6 meV per atom below the crystal."]}, "run_times": {"this_property": ["The learned potential PET-OMat, first guess at the structure, which DFT may not use (8 atoms): 8 s on 4 vCPUs (Intel Xeon).", "The learned potential PET-OMat, screening and relaxations of candidate slabs, 3 runs (at most 112 atoms): from 22 s (1 face) to 54 s (7 faces) on 16 vCPUs (AMD EPYC), summing to 1.9 min.", "r²SCAN relaxation in a fixed cell, 4 runs (cell with vacuum): from 16 s (24 atoms, 81 k-points, 5 steps) to 1.7 min (48 atoms, 36 k-points, 6 steps) on 16 vCPUs (AMD EPYC), summing to 4.1 min.", "r²SCAN single point, 4 runs (cell with vacuum): from 15 s (24 atoms, 169 k-points) to 99 s (48 atoms, 78 k-points) on 16 vCPUs (AMD EPYC), summing to 4.2 min.", "r²SCAN single point, 3 runs (8 atoms): from 16 s (2,535 k-points) to 42 s (2,652 k-points) on 4 vCPUs (AMD EPYC), summing to 96 s.", "Together these used 2.9 vCPU-hours.", "These runs were for 4 cuts of its faces together."]}}